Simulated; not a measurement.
{"formula": "YIrGa4", "space_group": "Pmma", "property": "relaxed structure and formation energy", "method": {"name": "r²SCAN", "program": "dft", "known_error": "On alloys and other crystals with few anions or none in our tests, it missed measured formation enthalpies by 0.05 eV per atom and volumes by 1.5% on average. Its competing phases and elements may have used any of our builds. Put on one zero, their energies agreed within 0.13 meV per atom in nine of ten, but about one magnetic run in fifty ended in another state."}, "notes": ["A learned potential took the relaxation's first steps, and DFT finished it. No distortion of lower symmetry was looked for, except any that an order of spins or orbitals brings, so the crystal may be unstable against one.", "The values with spin–orbit coupling rest on a further run, with no atom moved. All the others leave it out.", "The hull is built from a list of measured and predicted phases of these elements, in the same method. Most of those were relaxed by a learned potential and then loosely by DFT, which in a few left the potential's cell as it was.", "In our tests the cohesive energies of 22 transition metals missed by 0.4 eV per atom on average, and a compound carries its elements' errors in proportion.", "The states at the Fermi level are averaged over about 0.1 eV.", "A label such as Ga1 counts that element's sites, in the structure's order.", "The formation energy is relative to hcp Y (ferromagnetic in r²SCAN, unlike the real metal; the moments lower that metal by about 40 meV per Y atom), fcc Ir and α-Ga.", "Our list of phases has no other structure of this formula, so none was compared."], "structure": {"cell": {"a": 7.71, "b": 4.065, "c": 6.842}, "sites": [["Y", "2e", 0.25, 0, 0.3685], ["Ir", "2e", 0.25, 0, 0.7965], ["Ga", "2a", 0, 0, 0], ["Ga", "2f", 0.25, 0.5, 0.0504], ["Ga", "4j", 0.0636, 0.5, 0.676]], "relaxed_in": "r²SCAN", "before_relaxation": {"source": "a calculated one from the Alexandria database", "space_group": "Pmma", "cell": {"a": 7.745, "b": 4.097, "c": 6.935}, "sites": [["Y", "2e", 0.25, 0, 0.3687], ["Ir", "2e", 0.25, 0, 0.7928], ["Ga", "2a", 0, 0, 0], ["Ga", "2f", 0.25, 0.5, 0.0508], ["Ga", "4j", 0.0617, 0.5, 0.6762]]}}, "values": {"formation_energy_eV_per_atom": -0.615, "energy_above_hull_meV_per_atom": 97, "cohesive_energy_eV_per_atom": 4.38, "band_gap_eV": 0.0, "states_at_fermi_level_per_eV_per_atom": 0.28, "unenhanced_sommerfeld_coefficient_mJ_per_K2_per_mol_of_atoms": 0.67, "density_g_per_cm3": 8.67, "volume_Å3_per_atom": 17.87, "magnetic_order": "none", "formation_energy_with_spin_orbit_eV_per_atom": -0.61, "band_gap_with_spin_orbit_eV": 0.0, "states_at_fermi_level_with_spin_orbit_per_eV_per_atom": 0.28, "dimensions_of_bonding": 3, "is_polar": false, "nearest_neighbours_Å": {"Ir–Ga": 2.38, "Ga–Ga": 2.6, "Y–Ir": 2.93}, "neighbours": {"Y": "1 Ir at 2.93 Å and 12 Ga (2 at 2.98, 6 at 3.17 and 4 at 3.26 Å)", "Ir": "8 Ga (2 at 2.38, 4 at 2.62 and 2 at 2.67 Å) and 1 Y at 2.93 Å", "Ga1": "2 Ir at 2.38 Å (180° apart), 8 Ga (4 at 2.82 and 4 at 3.05 Å) and 2 Y at 3.17 Å [cuboctahedron]", "Ga2": "2 Ir at 2.67 Å, 8 Ga (4 at 2.82, 2 at 2.94 and 2 at 3.06 Å) and 2 Y at 2.98 Å [distorted cuboctahedron]", "Ga3": "6 Ga at 2.60 to 3.06 Å, 2 Ir at 2.62 Å and 4 Y (2 at 3.17 and 2 at 3.26 Å)"}, "lowest_mixture_of_other_formulas": [{"formula": "Y2Ir3Ga9", "space_group": "Cmcm", "share_of_atoms": 0.518, "formation_energy_eV_per_atom": -0.739, "structure_is_from": "the Materials Project"}, {"formula": "Y4Ir3Ga16", "space_group": "P4/mmm", "share_of_atoms": 0.426, "formation_energy_eV_per_atom": -0.671, "structure_is_by_analogy": true}, {"formula": "YGa2", "space_group": "P6/mmm", "share_of_atoms": 0.056, "formation_energy_eV_per_atom": -0.773, "structure_is_from": "the Materials Project"}], "energy_above_that_mixture_meV_per_atom": 97}, "notes_on_the_results": {"notes": ["No lower state came from starting with parallel or opposed spins.", "Its electrons could fill whole bands, but these overlap the next by at least 1.07 eV."]}, "run_times": {"relaxation_and_ground_state": ["The learned potential PET-MAD, first guess at the structure, which DFT may not use (12 atoms): 17 s on 4 vCPUs (AMD EPYC).", "r²SCAN single point, 7 runs (12 atoms): from 7 s (192 k-points, light settings) to 17 s (160 k-points, spin-polarised, light settings) on 4 vCPUs (AMD EPYC), summing to 79 s.", "r²SCAN single point, 5 runs: from 7 s (12 atoms, 450 k-points) to 13 s (24 atoms, 80 k-points, spin-polarised, light settings) on 16 vCPUs (AMD EPYC), summing to 51 s.", "r²SCAN relaxation (12 atoms, 200 k-points, 6 steps): 11 s on 16 vCPUs (AMD EPYC).", "r²SCAN single point with band energies (12 atoms, 224 k-points, bands at 198 k-points): 7 s on 16 vCPUs (AMD EPYC).", "r²SCAN single point with density of states (12 atoms, 108 k-points, 864-point k-mesh for the density of states): 9 s on 16 vCPUs (AMD EPYC).", "r²SCAN+SOC single point with density of states (12 atoms, 108 k-points, 864-point k-mesh for the density of states): 28 s on 16 vCPUs (AMD EPYC).", "Together these used 35 vCPU-minutes."]}}